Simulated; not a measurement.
{"formula": "Zr2CoNi", "space_group": "P2_1/m", "property": "altermagnetism and spin splitting", "method": {"name": "r²SCAN", "program": "dft", "known_error": "Its classing of a given order agreed with a second analysis for all 137 antiferromagnets in our tests, so it is as sure as the calculated order and structure."}, "notes": ["The remaining notes are on the crystal's structure and ground state.", "r²SCAN puts the magnetic metals Cr, Fe and Co too low in energy beside many of their compounds, so one that has been made can seem unstable, most of all where that element is among its competing phases.", "r²SCAN can give a metal moments that are too large, or that the real one lacks, and can choose the wrong order."], "caution": "The crystal's structure or ground state is in some doubt; see the notes after the results.", "values": {"is_altermagnet": false, "largest_spin_moment_within_a_sphere_μB": 0.85}, "structure": {"cell": {"a": 5.234, "b": 4.103, "c": 6.396, "beta": 107.71}, "sites": [["Zr", "2e", 0.2208, 0.25, 0.433], ["Zr", "2e", 0.2225, 0.25, 0.9291], ["Co", "2e", 0.6732, 0.25, 0.2903], ["Ni", "2e", 0.6672, 0.25, 0.7941]], "relaxed_in": "r²SCAN", "starting_structure": "a calculated one from the Alexandria database"}, "ground_state": {"method": "r²SCAN", "program": "dft", "energy_above_hull_meV_per_atom": 57, "magnetic_order": "antiferromagnetic"}, "notes_on_the_results": {"notes": ["In the calculated order, spins are parallel out to 4.10 Å, and opposed in all of the Co–Co pairs at 4.15 Å and in all at 4.19 Å. The real crystal's pattern can be another.", "It isn't an altermagnet, since an inversion takes one spin's atoms to the other's, which makes the two spins' bands the same at every k-point. None of the orders that were searched is one.", "The remaining notes are on the crystal's structure and ground state.", "Another structure of this formula, one from the Materials Project in space group Amm2, lies 9 meV per atom below the crystal."]}}